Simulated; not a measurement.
{"formula": "LiHfNiAl", "space_group": "F-43m", "property": "band gap", "method": {"name": "HSE06, without phonons or spin–orbit coupling, but for the values that name the coupling", "program": "dft", "known_error": "In our tests on eight compounds of Cr, Fe, Co or Ni without moments, HSE06's gap was always wider than the measured one, by 0.5 to 2.3 eV, about as much as it lay above plain r²SCAN's."}, "notes": ["HSE06's band edges were sought on its k-mesh, at points where the ground state's bands lie at or near their edges, and where its own levels pointed to a narrower gap. So a place that symmetry doesn't fix is usually taken from those bands, and is only rough.", "The change that spin–orbit coupling makes to the gap is from HSE06 made self-consistent with it.", "Coordinates of k are in the reciprocal axes of the conventional cell."], "values": {"band_gap_eV": 1.04, "gap_type": "indirect", "valence_top_at": "near k = (0.37, 0.37, 0)", "conduction_bottom_at": "near k = (0.86, 0, 0)", "least_direct_gap_eV": 1.62, "least_direct_gap_at": "X", "band_gap_with_spin_orbit_eV": 0.99, "least_direct_gap_with_spin_orbit_eV": 1.45}, "structure": {"cell": {"a": 6.08}, "sites": [["Li", "4a", 0, 0, 0], ["Hf", "4c", 0.25, 0.25, 0.25], ["Ni", "4b", 0.5, 0.5, 0.5], ["Al", "4d", 0.75, 0.75, 0.75]], "relaxed_in": "r²SCAN", "starting_structure": "a calculated one from the Alexandria database"}, "ground_state": {"method": "r²SCAN", "program": "dft", "energy_above_hull_meV_per_atom": 6, "band_gap_eV": 0.88, "band_gap_with_spin_orbit_eV": 0.83, "magnetic_order": "none"}, "run_times": {"this_property": ["HSE06 single point with band energies, 2 runs (4 atoms): 8 s (4×4×4 k-mesh, bands at 2 k-points) and 19 s (7×7×7 k-mesh, bands at 5 k-points) on 16 vCPUs (Intel Xeon).", "HSE06+SOC single point with band energies (4 atoms, 4×4×4 k-mesh, bands at 2 k-points): 15 s on 16 vCPUs (AMD EPYC).", "Together these used 11 vCPU-minutes."]}}